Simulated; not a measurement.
{"film": "amorphous In–Ga–Zn oxide (In:Ga:Zn = 3:1:2)", "defect": "an oxygen vacancy", "method": "Plane-wave PAW DFT in VASP 6.6.1, with the potentials In_d, Ga_d_GW, Zn, O and H, at 450 eV, in a periodic amorphous cell of about 72 metal atoms, made self-consistent at the one k-point (¼, ¼, ¼). Each run begins with a rough one in PBEsol, which in a charged cell gives a BRMIX warning, as it starts from neutral atoms. Every run is a single point at a structure that r²SCAN relaxed in our DFT code, in a cell that a learned potential had quenched. A defect's structure is a minimum from a search about one site. It needn't be the lowest there, nor its charge the stable one. The cell has one defect for about 100 O, and a uniform background cancels any charge. Its O are matched to the perfect film's by the least movement, which also names any vacant site, and a distance from the defect is from the nearest of that site and its H. r²SCAN and LAK are meta-GGAs, and HSE06 is a screened hybrid. A quadrupole coupling, as NMR sees it, is C_Q = eQV_zz/h, where V_zz is the largest principal value in size of the electric field gradient at the nucleus, with the atoms at rest and no spin. η is that tensor's asymmetry, from 0 to 1, and near 1 the sign of C_Q means little. Q is 2.85783 for ²H, −25.58 for ¹⁷O, 772 for ¹¹⁵In, 107 for ⁷¹Ga and 122 for ⁶⁷Zn, in mb (Pyykkö, Mol. Phys. 116, 1328, 2018), the last good to 8%. The cores are frozen, so their polarisation is left out. The atoms described are any H, any hydroxyl's O, the nearest metal to any H on metal and, where electrons are trapped, the nearby metal or pair of metals whose spheres gain most s electrons in r²SCAN. Beside an H, those must also match the metals that hold the electrons in our DFT code. If that leaves no O or no metal, the most changed one is added, which is that within 4 Å whose 1s level the defect moves most, up or down. In, Ga and Zn count as bonded to O within 2.65, 2.35 and 2.5 Å, and to H within 2.45, 2.2 and 2.25, and H to O within 1.3.", "film's_making": "The film is modelled by 7 cubic, periodic and stoichiometric cells of 168 atoms, with no surface and no hydrogen of their own. A learned potential cooled each from a melt, at 10 K/ps from 1,900 to 700 K, at no pressure. 1 more of this film's cells was dropped for beginning to crystallise. r²SCAN relaxed the cells to zero pressure, though a cube keeps a shear stress of about 1 GPa, and aged them: it put a vacancy (neutral, and +2) or a proton at each O, or a hydride beside each metal atom, relaxed, undid that and relaxed again, and kept any form that was over 0.04 eV lower with no O–O or metal–metal bond. A wider search can still find lower ones. A sputtered or ALD film isn't made so, and its structure may differ.", "known_errors": "Against PySCF's r²SCAN with all electrons in 11 small molecules, the gradients at In, Ga and Zn were on average 10 to 12% too small with the usual potentials, and 2 to 4% with semicore ones, which free the next s and p shells. With either they were about 4% too small at O, and 3% too large at H. In four cells of amorphous InGaZnO₄, semicore potentials raised In's by 10%, Ga's by 9% and Zn's by 4%. No value here is corrected for that. In five defects' cells with the usual potentials, a cutoff of 600 eV or four k-points moved an element's in r²SCAN by under 1% on average. No larger cell was tried, and no second code has repeated a film.", "lab_check": "Against seven measured couplings of Zn, Ga and O in crystalline oxides and hydroxides, r²SCAN's median miss was 20%, which misses our bar of 15%, LAK's 20% and HSE06's 18%. r²SCAN's were 20 to 26% too small at three Ga, 43% at the one Zn, and up to 17% too large at three O. With semicore potentials, which we tried afterwards, its median miss was 18%. We found none at In or H, or in a film.", "series": "Quadrupole couplings: oxygen vacancies in amorphous In–Ga–Zn oxide (In:Ga:Zn = 3:1:2)", "cell": {"name": "cell 4, site 155", "atoms_with_no_defect": "In36 Ga12 Zn24 O96", "side_Å": 12.93, "film's_density_g/cm³": 6.19}, "charge": "0", "metals_about_the_vacant_site_in_the_perfect_film": "In3Zn", "atoms_within_4_Å_of_the_defect_or_described_below,_by_their_numbers_in_this_cell,_xyz_in_Å": "the vacant site: 0.00 0.00 0.00; Zn 50: 0.32 -1.34 -0.79; In 8: -1.31 0.78 -1.18; O 143: 0.28 2.08 0.65; O 163: 2.17 -0.59 -0.74; In 25: 1.88 1.57 -0.67; O 123: 0.55 1.78 -2.22; In 1: -1.40 -1.51 2.07; O 145: -0.31 0.10 2.91; O 87: -2.23 -2.05 0.27; In 17: 1.25 1.45 2.43; O 106: -2.55 1.86 0.22; O 121: -0.63 -2.05 -2.42; O 114: 0.61 -3.26 -0.24; O 124: 3.02 1.46 1.20; Zn 51: 3.51 -0.49 0.88; In 22: -1.34 3.26 1.25; O 94: -3.02 -0.26 -2.25; O 107: -3.07 -0.10 2.51; O 80: -0.02 -2.97 2.66", "about_this_form": ["In r²SCAN this form's highest filled level lies over the conduction edge or within 0.3 eV of it, so in a larger cell the band may take its electrons.", "The perfect film here is a lower form of the cell, to which the search for this defect led."], "nuclei": [{"nucleus": "¹⁷O of atom 123", "is": "the most changed O within 4 Å", "neighbours_(and_how_many_O_each_metal_has)": "Ga at 1.95 Å (5 O), In at 2.05 Å (5 O), In at 2.15 Å (6 O), In at 2.35 Å (4 O)", "from_the_defect_Å": 2.9, "in_the_perfect_film": "Ga at 1.96 Å (5 O), In at 2.04 Å (5 O), In at 2.20 Å (5 O), In at 2.24 Å (6 O)", "moved_from_there_Å": 0.24, "in_the_perfect_film_in_r²SCAN": {"C_Q_MHz": 1.53, "η": 0.74}, "C_Q_MHz": {"r²SCAN": 2.23, "LAK": 2.15, "HSE06": 2.54}, "η": {"r²SCAN": 0.65, "LAK": 0.71, "HSE06": 0.56}}, {"nucleus": "¹¹⁵In of atom 8", "is": "a metal with a share of the trapped electrons", "neighbours": "O at 2.15, 2.27, 2.29 and 2.35 Å; nearest metal Zn at 2.70 Å", "from_the_defect_Å": 1.93, "in_the_perfect_film": "O at 2.11, 2.13, 2.13, 2.20 and 2.20 Å; nearest metal Zn at 3.00 Å", "moved_from_there_Å": 0.24, "s_electrons_gained_in_r²SCAN": 0.15, "in_the_perfect_film_in_r²SCAN": {"C_Q_MHz": -212, "η": 0.67}, "C_Q_MHz": {"r²SCAN": -219, "LAK": -234, "HSE06": -242}, "η": {"r²SCAN": 0.43, "LAK": 0.4, "HSE06": 0.39}}], "other_atoms_within_4_Å": {"columns": "the atom (and its neighbours), its distance from the defect in Å, C_Q in MHz in the perfect film in r²SCAN, the same here in r²SCAN, LAK and HSE06, and η here in r²SCAN", "rows": ["Zn 50 (3 O, was 4 O) 1.58 26.4 21.9 22.6 22.6 0.34", "O 143 (In3, was In4) 2.20 -2.64 4.51 4.20 4.92 0.77", "O 163 (InGaZn2) 2.37 -2.64 2.61 2.49 2.67 0.88", "In 25 (5 O) 2.54 -317 213 211 224 0.46", "In 1 (5 O) 2.92 -295 279 277 294 0.61", "O 145 (In3) 2.93 4.98 5.53 5.16 5.83 0.48", "O 87 (In4) 3.04 -3.34 -3.32 -3.11 -3.57 0.07", "In 17 (5 O) 3.09 -110 285 283 301 0.79", "O 106 (In2Ga) 3.16 5.13 4.20 3.88 4.46 0.04", "O 121 (InZn3) 3.23 1.60 1.91 1.88 2.09 0.86", "O 114 (In3Zn) 3.33 2.38 -3.18 -2.98 -3.34 0.90", "O 124 (In3Zn, was In2Zn) 3.56 4.23 2.04 1.94 2.13 0.40", "Zn 51 (4 O) 3.66 26.1 31.0 31.4 31.6 0.77", "In 22 (6 O, was 5 O) 3.74 -259 -319 -317 -337 0.53", "O 94 (In3Zn) 3.78 1.60 1.37 1.24 1.59 0.56", "O 107 (In3Ga) 3.97 3.09 2.46 2.36 2.54 0.82", "O 80 (In2Ga) 3.99 6.02 5.54 5.08 5.82 0.14"]}, "run_times": ["r²SCAN ground state, with core levels and field gradients, in VASP, 2 runs (167 to 168 atoms): 597 to 606 s each on 16 vCPUs (AMD EPYC).", "LAK ground state, with core levels and field gradients, in VASP (167 atoms): 710 s on 16 vCPUs (Intel Xeon).", "HSE06 ground state, with core levels and field gradients, in VASP (167 atoms): 3,643 s on 16 vCPUs (AMD EPYC)."]}